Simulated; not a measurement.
{"formula": "PdS2", "space_group": "Pbca", "property": "relaxed structure and ground state", "method": {"name": "vdW-DF3-opt2", "program": "VASP 6.6.1", "in_general": "The crystal is relaxed with density functional theory in VASP, a plane-wave PAW code, using vdW-DF3-opt2, a nonlocal van der Waals functional, with spin. DFT starts from a learned potential's guess (PET-MAD or PET-OMat) where that lies near the starting structure, and from the starting structure too where the guess goes far. A few collinear magnetic orders are tried wherever a moment survives, and the relaxation keeps the starting symmetry unless such an order lowers it. All this is at 0 K, for perfectly ordered crystals, without zero-point energy, spin–orbit coupling or a Hubbard U. VASP gives the energies, forces and stresses, and our own optimiser moves the atoms and the cell, with the stress corrected for the finite cutoff."}, "structure": {"cell": {"a": 5.502, "b": 5.582, "c": 7.4}, "sites": [["Pd", "4a", 0, 0, 0], ["S", "8c", 0.1052, 0.1106, 0.4148]], "relaxed_in": "vdW-DF3-opt2", "starting_structure": "a measured one from the Crystallography Open Database", "before_relaxation": {"space_group": "Pbca", "cell": {"a": 5.46, "b": 5.541, "c": 7.531}, "sites": [["Pd", "4a", 0, 0, 0], ["S", "8c", 0.107, 0.112, 0.425]]}}, "values": {"volume_Å3_per_atom": 18.94, "density_g_per_cm3": 4.98, "formation_energy_eV_per_atom": -0.325, "band_gap_eV": 0.0, "magnetic_order": "none"}, "measured": ["Measured at an unlisted temperature: a = 5.460 Å, b = 5.541 Å and c = 7.531 Å (Grønvold and Røst, Acta Crystallographica 10, 329, 1957; COD 2310589). The relaxed volume is 0.2% smaller. In the measured cell, the relaxed fractional coordinates put every atom within 0.08 Å of its measured place."], "notes_on_the_results": {"notes": ["Relaxed PdS₂: space group Pbca, 12 atoms in the primitive cell, 18.94 Å³ per atom, 4.98 g/cm³", "Neighbours: Pd has 6 S (4 at 2.34 and 2 at 3.18 Å) [PdS₄ square, angles 87 to 93°; 4 more S at 3.45 to 3.51 Å]. S has 1 S at 2.11 Å and 3 Pd (2 at 2.34 and 1 at 3.18 Å). The shortest Pd–Pd distance is 3.92 Å.", "The strongest bonds, judged by their lengths, form layers, and the shortest contact between those is Pd–S at 3.18 Å.", "Formation energy: −0.325 eV per atom, from fcc Pd (space group Fm-3m, ferromagnetic in vdW-DF3-opt2, unlike the real metal) and orthorhombic S₈ (space group Fddd).", "Magnetism: no moments. No lower state came from starting with parallel spins.", "Band gap (vdW-DF3-opt2): none, as the valence and conduction bands overlap, by at least 0.15 eV. The density of states at the Fermi level, averaged over about 0.1 eV, is 0.10 per eV per atom."]}, "run_times": {"this_calculation": ["VASP, vdW-DF3-opt2 single point, 3 runs (12 atoms, light settings): from 54 s (24 k-points, spin-polarised) to 1.9 min (96 k-points, spin-polarised) on 16 vCPUs, summing to 3.9 min.", "The learned potential PET-OMat, finite-difference Hessian to precondition DFT's relaxation, 3 runs (12 atoms): 10 to 12 s each on 4 vCPUs (AMD EPYC), summing to 33 s.", "VASP, vdW-DF3-opt2 relaxation, 3 runs (12 atoms): from 3.4 min (96 k-points, 3 steps) to 8.0 min (200 k-points, 5 steps) on 16 vCPUs, summing to 16 min.", "VASP, vdW-DF3-opt2 single point with band energies (12 atoms, 200 k-points, bands at 456 k-points): 8.3 min on 16 vCPUs (AMD EPYC).", "Together these used 7.5 vCPU-hours."]}}